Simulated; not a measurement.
{"formula": "Y5AgAl4", "space_group": "P4/mmm", "property": "optical response and colour of a metal", "method": {"name": "r²SCAN", "program": "dft", "known_error": "In our tests on 21 metals, its reflectance near 633 nm missed the measured one by 4 percentage points in the median, but by 19 to 28 in copper, TiN and AuAl₂, and in an earlier test by 38 in VN."}, "notes": ["The spectrum is that of independent particles, without local fields or spin–orbit coupling. The free electrons' damping isn't calculated, but taken as 0.1 eV. The transitions between bands are smeared by 0.1 eV, and their lifetimes, which would smooth peaks and dips, are left out.", "A reflectance is a flat surface's at normal incidence, and the colour is that of its mirror reflection in daylight. They and ε are means over polarisations. The film is free-standing and has that mean ε, and the sunlight is AM1.5G. The sphere is far smaller than the wavelength, and a value for a range is a mean over photon energy.", "The lowest plasmon is taken as the first energy at which ε₁ rises through zero with an ε₂ under 2, or under 5 if that zero is sharp. The strongest peak of energy loss can lie far higher. Over 8 eV ε₁ often grazes zero, so the plasmon can be many eV wide, and another zero could have counted. Its energy hasn't been tested against measurement."], "values": {"unscreened_plasma_energy_of_free_electrons_eV": 2.9, "least_unscreened_plasma_energy_over_polarisations_eV": 1.99, "polarisation_of_plasmon_and_onset": "across c", "lowest_plasmon_eV": 13.0, "interband_onset_eV": null, "reflectance_percent": {"450 nm": 57, "550 nm": 59, "633 nm": 60, "650 nm": 60}, "permittivity_at_633_nm": {"ε1": -1.5, "ε2": 28}, "interband_ε2": {"0.5 eV": 34, "0.75 eV": 24, "1 eV": 28, "1.25 eV": 26, "1.5 eV": 35, "2 eV": 27, "3 eV": 14, "5 eV": 4.3}, "plasmonic_quality_−ε1/ε2_at_633_nm": 0.05, "colour_CIELAB": {"L*": 81, "a*": 0, "b*": 2, "C*": 2}, "sunlight_absorbed_by_an_opaque_piece_percent": 42, "daylight_through_a_10_nm_film_percent": 19, "width_of_hyperbolic_range_eV": 0.0, "absorption_of_a_small_sphere_in_water_um2_per_um3": {"400 to 700 nm": 14, "700 to 1350 nm": 3.7}, "mean_interband_ε2_from_800_to_2500_nm": 28}, "structure": {"cell": {"a": 3.595, "c": 18.213}, "sites": [["Y", "1a", 0, 0, 0], ["Y", "2g", 0, 0, 0.1983], ["Y", "2g", 0, 0, 0.3984], ["Ag", "1d", 0.5, 0.5, 0.5], ["Al", "2h", 0.5, 0.5, 0.0988], ["Al", "2h", 0.5, 0.5, 0.2987]], "relaxed_in": "r²SCAN", "starting_structure": "a calculated one from the Alexandria database"}, "ground_state": {"method": "r²SCAN", "program": "dft", "energy_above_hull_meV_per_atom": 33, "magnetic_order": "none"}, "notes_on_the_results": {"notes": ["The free electrons' plasma energy is 2.90 eV (3.3 across c and 2.0 along c). The plasmon is given for light polarised across c, where the crystal conducts best. That polarisation's ε₁ first rises through zero at 0.59 eV, but with an ε₂ of 25 that is too damped to count as a plasmon. The lowest zero that is sharp, or has little loss, is the plasmon at 13.00 eV.", "Up to 8 eV, the mean ε₂ of the transitions between bands has local peaks of 34 at 1.5 eV and 6.4 at 6.6 eV. For light polarised across c, the ε₂ of the transitions between bands is already over 1 at 0.3 eV, the lowest energy that is looked at, so no onset is given. A clear window, in which it stays under 1 just above the plasmon, is looked for only where the plasmon lies under 5 eV.", "The absorption of a small sphere of it in water has no strong, clear peak between 0.5 and 5 eV, but rises to 119 μm² per μm³ by 5 eV. The sphere's plasmon needs ε₁ near −3.5 and a small ε₂.", "From 0.3 eV, the lowest energy that is looked at, to 0.54 eV, ε₁ is negative for one polarisation and positive for another, and that is the widest of several such stretches. But to count as hyperbolic it has to be larger in size than ε₂ in both, and no such range is 0.05 eV wide. Within that stretch it comes nearest at 0.30 eV, where ε is −78 + 60i across c and 42 + 100i along c."]}, "run_times": {"this_property": ["r²SCAN single point with independent-particle optics (10 atoms, 288 k-points, 137 bands, k·p interpolation between the k-points): 2.1 min on 4 vCPUs (AMD EPYC)."]}}